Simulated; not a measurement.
{"formula": "Y2FeAlO6", "space_group": "P2_1/c", "property": "phonon spectrum", "method": {"name": "harmonic phonons by finite displacements in r²SCAN+U", "program": "The DFT code for the forces and phonopy 4.13 for the interpolation, with our own scripts for the force constants and sums", "known_error": "In our tests of r²SCAN on magnetic insulators, mostly with a U, the highest optical frequency at Γ, without any longitudinal shift, was typically 1% from the measured one and at worst 35% (17 crystals), and the entropy, which lacks the spins' part, up to 22% too low (4)."}, "notes": ["The force constants are from frozen waves at 8 distinct wavevectors, on a superlattice that is at least 10 Å across.", "Its magnetic state has less symmetry than its space group, as has any distortion that comes with it, which can split modes, and where it makes two kinds of one named point, the softer is listed.", "The LO–TO splitting is from Born charges and ε∞ found by perturbation theory with PBEsol+U, on the crystal as relaxed in PBEsol+U, with a U of 3.5 eV on Fe, so the longitudinal modes and the highest frequency are less sure than the rest.", "The sums over the modes are given whether or not the crystal survives to each temperature, and leave out anharmonicity, thermal expansion and the spins' part.", "An instability between the calculated wavevectors could be missed, as could a weak one to a uniform strain.", "The Debye temperature is that of a Debye spectrum with the same mean frequency, and can lie far from the usual one, which rests on the sound waves.", "The dispersion's lines are in the reciprocal axes of the conventional cell, and run from Γ up to the wave that doubles the primitive cell. A point with * is interpolated, which is least sure for the lowest branches, and can make a real mode imaginary. At ζ = 0 the longitudinal modes have their shift for that direction. The moments make some equivalent directions unlike. Each line is only one of those, and its indices don't say which.", "Wavevectors q are in the reciprocal axes of the conventional cell.", "The remaining notes are on the crystal's structure and ground state.", "In our tests on oxides, the gap in r²SCAN with a U missed measured ones by 0.5 eV on average, and was about as often too wide as too narrow.", "r²SCAN+U can choose the wrong magnetic order, or give one to a crystal that really has none."], "structure": {"cell": {"a": 5.236, "b": 5.484, "c": 9.151, "beta": 124.89}, "sites": [["Y", "4e", 0.2339, 0.0634, 0.7498], ["Fe", "2a", 0, 0, 0], ["Al", "2d", 0.5, 0, 0.5], ["O", "4e", 0.1544, 0.1923, 0.4491], ["O", "4e", 0.2566, 0.7065, 0.4466], ["O", "4e", 0.3578, 0.0323, 0.2576]], "relaxed_in": "r²SCAN+U (U = 2.5 eV on Fe)", "starting_structure": "a guess, made by putting other elements into another crystal's structure, and relaxing or resizing it with learned potentials"}, "values": {"has_imaginary_modes": false, "highest_frequency_cm-1": 705, "optical_frequencies_at_gamma_cm-1": [117, 140, 151, 151, 152, 176, 184, 196, 200, 204, 209, 216, 216, 235, 245, 266, 277, 287, 290, 303, 306, 311, 329, 333, 339, 355, 359, 361, 369, 389, 392, 397, 407, 422, 429, 437, 440, 441, 444, 457, 474, 498, 500, 515, 518, 524, 549, 558, 560, 574, 575, 591, 602, 606, 647, 669, 697], "frequencies_at_zone_boundary_cm-1": {"q = (0, 0, 1/2)": [92, 92, 102, 102, 137, 137, 155, 155, 170, 170, 182, 182, 208, 208, 222, 222, 252, 252, 269, 269, 289, 289, 312, 312, 329, 329, 336, 336, 354, 354, 366, 366, 400, 400, 410, 410, 427, 427, 444, 444, 448, 449, 494, 494, 501, 502, 509, 509, 541, 541, 568, 568, 578, 578, 585, 585, 686, 686, 691, 692], "q = (1/2, 1/2, 1/2)": [97, 97, 117, 118, 132, 132, 145, 145, 149, 149, 203, 203, 208, 208, 227, 227, 244, 244, 273, 273, 297, 297, 297, 298, 320, 320, 346, 346, 347, 348, 366, 366, 404, 404, 415, 416, 434, 434, 436, 436, 448, 448, 482, 482, 504, 504, 528, 528, 557, 557, 572, 572, 589, 589, 616, 616, 643, 643, 676, 676], "q = (0, 1/2, 1/2)": [102, 102, 115, 115, 127, 127, 137, 137, 157, 157, 184, 184, 235, 235, 252, 252, 257, 257, 276, 276, 282, 282, 291, 292, 327, 328, 331, 331, 355, 355, 355, 356, 402, 403, 423, 423, 436, 437, 454, 454, 462, 462, 477, 477, 498, 498, 514, 514, 547, 547, 557, 557, 558, 559, 591, 591, 689, 689, 704, 704], "q = (1/2, 0, 0)": [103, 110, 125, 127, 132, 135, 140, 141, 150, 156, 156, 173, 232, 234, 247, 248, 249, 251, 273, 273, 290, 290, 295, 313, 317, 317, 329, 340, 349, 354, 361, 368, 395, 414, 417, 419, 421, 432, 437, 441, 448, 450, 473, 475, 489, 492, 500, 519, 526, 548, 556, 562, 566, 587, 602, 615, 687, 692, 695, 705], "q = (0, 1/2, 0)": [107, 107, 122, 122, 142, 142, 144, 144, 168, 168, 171, 171, 200, 200, 251, 251, 258, 258, 266, 266, 289, 289, 301, 301, 322, 322, 333, 333, 347, 347, 372, 372, 379, 379, 434, 435, 443, 443, 457, 458, 464, 464, 471, 471, 497, 497, 502, 503, 556, 556, 570, 570, 581, 581, 589, 589, 682, 682, 687, 687], "q = (1/2, 1/2, 0)": [111, 111, 119, 119, 126, 126, 134, 134, 161, 161, 178, 178, 230, 230, 237, 237, 263, 263, 278, 278, 280, 280, 287, 287, 327, 327, 335, 335, 348, 348, 378, 378, 398, 398, 411, 412, 427, 427, 452, 452, 459, 459, 483, 483, 488, 489, 526, 526, 556, 556, 560, 560, 587, 587, 597, 597, 674, 674, 678, 678], "q = (1/2, 0, 1/2)": [113, 113, 114, 114, 122, 122, 141, 141, 161, 161, 192, 192, 208, 208, 244, 244, 253, 254, 264, 264, 296, 296, 308, 308, 317, 317, 328, 328, 353, 353, 381, 381, 391, 391, 421, 421, 430, 430, 443, 444, 446, 446, 472, 473, 486, 486, 496, 496, 543, 543, 576, 576, 593, 593, 601, 601, 682, 682, 691, 691]}, "dispersion_cm-1": {"(ζ, 0, 0)": {"ζ = 0": [0, 0, 0, 117, 140, 151, 152, 152, 176, 184, 199, 200, 204, 211, 216, 235, 236, 245, 266, 277, 287, 303, 304, 306, 329, 333, 339, 353, 355, 359, 361, 371, 389, 397, 407, 407, 422, 437, 440, 441, 444, 445, 472, 498, 500, 514, 515, 518, 549, 558, 559, 573, 574, 575, 599, 606, 647, 669, 686, 697], "ζ = 1/4*": [72, 80, 119, 131, 131, 137, 146, 150, 159, 160, 168, 199, 212, 222, 225, 233, 245, 250, 258, 262, 293, 298, 314, 317, 318, 324, 326, 342, 358, 361, 365, 385, 393, 393, 401, 423, 427, 429, 438, 447, 448, 462, 464, 477, 484, 498, 500, 532, 536, 551, 559, 566, 587, 587, 596, 596, 677, 682, 688, 700], "ζ = 1/2": [103, 110, 125, 127, 132, 135, 140, 141, 150, 156, 156, 173, 232, 234, 247, 248, 249, 251, 273, 273, 290, 290, 295, 313, 317, 317, 329, 340, 349, 354, 361, 368, 395, 414, 417, 419, 421, 432, 437, 441, 448, 450, 473, 475, 489, 492, 500, 519, 526, 548, 556, 562, 566, 587, 602, 615, 687, 692, 695, 705]}, "(0, ζ, 0)": {"ζ = 0": [0, 0, 0, 117, 141, 151, 151, 152, 176, 184, 196, 201, 204, 209, 216, 216, 235, 256, 266, 277, 289, 290, 306, 311, 320, 333, 339, 351, 359, 361, 369, 376, 392, 393, 397, 421, 422, 429, 437, 440, 444, 457, 474, 489, 498, 515, 518, 524, 549, 558, 560, 563, 574, 591, 602, 605, 647, 669, 681, 697], "ζ = 1/4*": [61, 74, 102, 123, 132, 146, 153, 154, 164, 174, 180, 194, 200, 203, 231, 237, 238, 250, 272, 272, 287, 291, 309, 314, 319, 328, 334, 339, 353, 356, 368, 377, 382, 389, 411, 424, 433, 438, 449, 452, 454, 462, 471, 482, 491, 497, 516, 524, 546, 549, 569, 574, 583, 587, 588, 598, 664, 675, 682, 696], "ζ = 1/2": [107, 107, 122, 122, 142, 142, 144, 144, 168, 168, 171, 171, 200, 200, 251, 251, 258, 258, 266, 266, 289, 289, 301, 301, 322, 322, 333, 333, 347, 347, 372, 372, 379, 379, 434, 435, 443, 443, 457, 458, 464, 464, 471, 471, 497, 497, 502, 503, 556, 556, 570, 570, 581, 581, 589, 589, 682, 682, 687, 687]}, "(0, 0, ζ)": {"ζ = 0": [0, 0, 0, 117, 140, 151, 152, 152, 176, 184, 200, 204, 209, 216, 216, 233, 235, 245, 266, 277, 287, 290, 303, 306, 329, 333, 339, 355, 355, 359, 361, 371, 389, 397, 407, 410, 422, 437, 440, 441, 444, 448, 465, 498, 500, 515, 516, 518, 549, 556, 558, 560, 574, 575, 602, 606, 647, 669, 689, 697], "ζ = 1/4*": [49, 55, 82, 117, 137, 139, 148, 159, 171, 173, 195, 203, 204, 212, 215, 232, 244, 249, 266, 273, 286, 292, 309, 311, 322, 331, 339, 344, 351, 359, 365, 373, 390, 402, 407, 414, 420, 434, 442, 443, 443, 455, 465, 498, 503, 508, 513, 526, 534, 554, 562, 565, 572, 574, 594, 597, 668, 677, 689, 697], "ζ = 1/2": [92, 92, 102, 102, 137, 137, 155, 155, 170, 170, 182, 182, 208, 208, 222, 222, 252, 252, 269, 269, 289, 289, 312, 312, 329, 329, 336, 336, 354, 354, 366, 366, 400, 400, 410, 410, 427, 427, 444, 444, 448, 449, 494, 494, 501, 502, 509, 509, 541, 541, 568, 568, 578, 578, 585, 585, 686, 686, 691, 692]}}, "density_of_states": {"bin_width_cm-1": 40, "percent_of_modes": [0, 1, 5, 10, 5, 6, 8, 8, 8, 6, 8, 9, 7, 5, 9, 1, 2, 4]}, "mean_frequency_cm-1": 369, "mean_frequency_by_element_cm-1": {"Y": 185, "Fe": 265, "Al": 413, "O": 441}, "debye_temperature_of_the_mean_frequency_K": 708, "widest_gap_cm-1": 27, "branch_groups": [{"branches": 56, "range_cm-1": [0, 616], "kinetic_energy_percent": {"O": 58, "Y": 21, "Fe": 11, "Al": 10}}, {"branches": 4, "range_cm-1": [643, 705], "kinetic_energy_percent": {"O": 89}}], "zero_point_energy_meV_per_atom": 68.6, "vibrational_free_energy_meV_per_atom": {"50 K": 69, "100 K": 68, "200 K": 61, "298 K": 46, "600 K": -33, "1000 K": -193}, "vibrational_entropy_J_per_K_mol_atoms": {"50 K": 0.6, "100 K": 3.3, "200 K": 10.5, "298 K": 17.2, "600 K": 32.1, "1000 K": 44.2}, "isochoric_heat_capacity_J_per_K_mol_atoms": {"50 K": 1.8, "100 K": 6.4, "200 K": 14.5, "298 K": 18.9, "600 K": 23.1, "1000 K": 24.3}, "isochoric_specific_heat_at_298_K_J_per_g_K": 0.53, "mean_on_site_force_constant_N_per_m": {"Y": 229, "Fe": 269, "Al": 296, "O": 202}, "rms_displacement_along_one_axis_at_298_K_Å": {"Y": 0.064, "Fe": 0.06, "Al": 0.058, "O": 0.07}, "rms_displacement_along_one_axis_at_0_K_Å": {"Y": 0.035, "Fe": 0.037, "Al": 0.042, "O": 0.053}, "rms_displacement_by_axis_at_298_K_Å": {"Y": {"a": 0.066, "b": 0.061, "c": 0.066}, "Fe": {"a": 0.06, "b": 0.061, "c": 0.058}, "Al": {"a": 0.059, "b": 0.06, "c": 0.058}, "O": {"a": 0.07, "b": 0.07, "c": 0.071}}}, "ground_state": {"method": "r²SCAN+U", "program": "dft", "energy_above_hull_meV_per_atom": 16, "magnetic_order": "antiferromagnetic"}, "notes_on_the_results": {"notes": ["The optical frequencies at Γ are without the shift of the longitudinal modes, which takes none above the highest.", "The zone's boundary is listed only where a wave doubles the cell. The softest mode there has 58% of its kinetic energy on Y, 21% on O and 15% on Fe, and moves the atoms mostly along a.", "The forces are those of its calculated antiferromagnetic order at 0 K."]}, "run_times": {"this_property": ["r²SCAN+U single point, 289 runs (spin-polarised): from 25 s (40 atoms, 48 k-points) to 77 s (80 atoms, 24 k-points) on 16 vCPUs (AMD EPYC), summing to 3.9 h.", "PBEsol+U single point, 2 runs (40 atoms, spin-polarised): 12 s (24 k-points) and 30 s (96 k-points) on 16 vCPUs (AMD EPYC).", "PBEsol+U relaxation (40 atoms, 24 k-points, spin-polarised, 5 steps): 18 s on 16 vCPUs (AMD EPYC).", "PBEsol+U single point with band energies, 2 runs (40 atoms, 96 k-points, spin-polarised): 28 s (bands at 7 k-points) and 57 s (bands at 68 k-points) on 16 vCPUs (AMD EPYC).", "PBEsol+U DFPT permittivity and Born charges with their ground state (40 atoms, 36 k-points, further k-points of its own for the field's response, spin-polarised): 1.9 min on 16 vCPUs (AMD EPYC).", "phonopy, phonon spectrum and thermal properties from given force constants (20 atoms): 9 s on 4 vCPUs (AMD EPYC).", "phonopy, phonon density of states from given force constants (20 atoms): 4 s on 4 vCPUs (AMD EPYC).", "phonopy, phonon dispersion from given force constants (20 atoms): 2 s on 4 vCPUs (AMD EPYC).", "Together these used 64 vCPU-hours."]}}